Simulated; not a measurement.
{"formula": "K2ZnSi", "space_group": "Cmcm", "property": "effective masses", "method": {"name": "r²SCAN without spin–orbit coupling or phonons, as the bare bands' conductivity masses, averaged over each edge's carriers at 300 K", "program": "The DFT code and BoltzTraP2 26.3.1", "known_error": "In our tests against HSE06 with spin–orbit coupling, r²SCAN's mean masses were 8% off for the electrons of 12 semiconductors and 13% off for the holes of nine, which were mostly too light."}, "notes": ["A carrier's mass is the harmonic mean over directions.", "The distance to the next band is the least at one k-point, among the states within 0.1 eV of the edge.", "Coordinates of k are in the reciprocal axes of the conventional cell."], "values": {"electron_mass_mₑ": 0.82, "electron_masses_by_direction_mₑ": {"along c": 0.53, "along a": 0.79, "along b": 2.1}, "electron_density_of_states_mass_mₑ": 1.2, "effective_density_of_conduction_states_at_300_K_per_cm3": 3.2e+19, "conduction_bottom_at": "near k = (0, 0.06, 0)", "distance_to_the_next_conduction_band_eV": 0.62, "hole_mass_mₑ": 1.1, "hole_masses_by_direction_mₑ": {"along c": 0.8, "along a": 0.97, "along b": 2.5}, "hole_density_of_states_mass_mₑ": 1.2, "effective_density_of_valence_states_at_300_K_per_cm3": 3.3e+19, "valence_top_at": "zone-boundary point k = (1, 0, 0)", "distance_to_the_next_valence_band_eV": 0.79}, "structure": {"cell": {"a": 10.407, "b": 7.749, "c": 6.054}, "sites": [["K", "8g", 0.168, 0.3564, 0.25], ["Zn", "4a", 0, 0, 0], ["Si", "4c", 0, 0.7679, 0.25]], "relaxed_in": "r²SCAN", "starting_structure": "a calculated one from the Alexandria database"}, "ground_state": {"method": "r²SCAN", "program": "dft", "energy_above_hull_meV_per_atom": 0, "magnetic_order": "none"}, "notes_on_the_results": {"notes": ["The remaining notes are on the crystal's structure and ground state.", "At its size, the gap in r²SCAN is typically 20 to 40% too narrow, by our tests, and can be under half the real one."]}, "run_times": {"this_property": ["r²SCAN single point with band energies, 2 runs (8 atoms, 105 k-points): 13 s (bands at 1 k-point) and 25 s (bands at 48 k-points) on 4 vCPUs (Intel Xeon).", "r²SCAN single point with band energies, 4 runs (8 atoms, 105 k-points): from 10 s (bands at 251 k-points) to 16 s (bands at 200 k-points) on 16 vCPUs (Intel Xeon), summing to 52 s.", "BoltzTraP2, band interpolation and Boltzmann transport (8 atoms, 3 bands, 459 irreducible k-points): 4 s on 4 vCPUs (Intel Xeon).", "Together these used 17 vCPU-minutes."]}}